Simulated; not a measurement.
{"step": "CH3CH(CH2)NC(CH3)NCH(CH3)CH3* → CH3CH(CH3)NC(CH3)N* + CH3CHCH2*", "face": "NiAl(110)", "about": "Part of a network of reactions for the thermal atomic layer deposition of NiAl on itself. The slab was cut from the crystal at rev-vdW-DF2's lattice (a = 2.881 Å), and is 6.2 Å thick, with its lowest 50% of atoms held and Al and Ni outermost. In rev-vdW-DF2 it had the lowest surface energy of 8 endings of 5 low-index faces that aren't polar, each in its smallest cell, at chemical potentials midway between those of the film's equilibria with its two neighbouring solids. In rev-vdW-DF2's tests of this slab with Cl, CO and an adatom, a finer k-mesh than the energies' moved an energy of adsorption by up to 0.02 eV (1.2%), a wider cell (where the site was the same) by 0.01 eV (1.1%), and more held layers by 0.04 eV (2.9%), where the percentages are of those energies' mean size.", "method": "Plane-wave PAW DFT in our DFT code. rev-vdW-DF2 made the structures and vibrations, from starts that learned potentials proposed, and r²SCAN+rVV10, optB88-vdW and RPBE are single points on those structures. optB88-vdW is close kin to rev-vdW-DF2, so their agreement shows little, and RPBE has no dispersion, so it binds large fragments too weakly. A star marks what is adsorbed. Each fragment is alone in its cell on a clean face, where a film that grows is crowded and rough. Energies are electronic, with no zero-point energy unless they say so. The slab is Al56Ni56, with its lowest 56 atoms held, in a cell of 1.64 nm² by 25 Å, with a dipole correction. Its k-mesh is 2×2 shifted for structures and 3×3 for energies, which are extrapolated from a Gaussian smearing of 0.2 eV. Each energy had a search for lower electronic states. rev-vdW-DF2's also tested for a magnet, and the other methods have spin only where it found one. Wavenumbers are with the slab held still, so by the reduced mass the stretch of a bond to one of its atoms is too low, by up to about half where that atom is much the lighter. Reactants and products are each at their lowest found, and apart, from runs that aren't among those timed here. Atoms count as bonded within 1.22 times the sum of their covalent radii plus 0.1 Å, and hollows of different stacking aren't told apart.", "search": "The learned potential PET-MAD began 18 scans and 40 guesses with the bonds half made, and refined the lowest, which it also tried at 24 other places. Another learned potential climbed from 32 copies of the lowest tops. DFT tried 3 of the lowest paths, and a lower one may exist. Moves between sites and conformers are taken to be faster than the step. One calculator jumped between all these structures, which is the likely cause of any warning on its trajectory's energy.", "known_errors": ["Against 15 barriers of small molecules on Ru, Rh, Ir and NiAl, derived from measurements (three are those of functionals that match molecular beams, one of them RPBE), the mean absolute error was 0.41 eV (46% of the mean size) in rev-vdW-DF2, 0.50 (55%) in r²SCAN+rVV10, 0.35 (39%) in optB88-vdW and 0.16 (18%) in RPBE. On average rev-vdW-DF2 put the 7 from the gas 0.56 eV (77%) too low, the 5 splittings on the surface 0.29 eV (31%) too low and the 3 recombinations 0.28 eV (22%) too high. In rev-vdW-DF2, 29 differences between them of over 0.2 eV (0.87 on average) were 58% off, and 86% had the right sign. So rev-vdW-DF2 missed our pass mark (0.2 eV and 25%, with differences under 50% off and 85% right in sign). RPBE met it. Trends between faces are barely tested. No measured case had a halogen, a precursor or a large ligand, or was on Mo or a silicide.", "A random 162 steps were searched again on PET-MAD alone, about three times as hard and from another seed. In rev-vdW-DF2 its top was over 0.1 eV lower (about 14% of a typical barrier) in 24, and that much higher in 11. Only 10 of the lower ones were converged saddles that lead to the products, and those were at most 0.5 eV lower.", "As a test of the program alone, VASP made r²SCAN+rVV10 single points on the same structures for 1099 steps of smaller fragments without spin. Its barriers differed from our DFT code's by a mean 0.004 eV (0.6% of their mean size), and by at most 0.03."], "outcome": "The top is a saddle that was converged on DFT's forces, with a negative curvature along its mode. DFT relaxations from its two sides gave the structures before and after it. Those could stop at 0.05 eV/Å, so either may be a shelf and no true minimum.", "top_above_the_reactants_eV": {"rev-vdW-DF2": 0.75, "r²SCAN+rVV10": 0.79, "optB88-vdW": 0.71, "RPBE": 0.94, "range": "0.23 eV, 29% of their mean size (0.08 eV without RPBE)"}, "reaction_energy_eV": {"rev-vdW-DF2": -0.24, "r²SCAN+rVV10": -0.3, "optB88-vdW": -0.23, "RPBE": -0.33, "range": "0.10 eV, 36% of their mean size (0.07 eV without RPBE)", "signs": "agree"}, "rates": {"about": "By transition-state theory, at kT/h over the highest in free energy of the top and the two sides, with no tunnelling, diffusion or count of equivalent paths. Where two fragments meet, a constant is per site, and is to be multiplied by both coverages. The adsorbate's atoms vibrate harmonically on a rigid slab, with imaginary modes and those under 50 cm⁻¹ raised to that, which understates the entropy of what is loosely bound.", "°C": [200, 300, 400], "forward": {"rev-vdW-DF2_zero_point_change_to_the_top_eV": -0.06, "rev-vdW-DF2_prefactor_over_the_top_at_300_°C_per_s": "1.7e+13", "log10_rate_constant_per_s": {"rev-vdW-DF2": [5.7, 7.1, 8.1], "r²SCAN+rVV10": [5.4, 6.8, 7.8], "optB88-vdW": [6.2, 7.5, 8.4], "RPBE": [3.7, 5.4, 6.7], "range": [2.5, 2.1, 1.7], "range_without_RPBE": [0.8, 0.7, 0.6]}}, "backward": {"rev-vdW-DF2_zero_point_change_to_the_top_eV": 0.01, "rev-vdW-DF2_prefactor_over_the_top_at_300_°C_per_s": "5.7e+11", "log10_rate_constant_per_s": {"rev-vdW-DF2": [1.1, 2.9, 4.2], "r²SCAN+rVV10": [0.1, 2.1, 3.5], "optB88-vdW": [1.7, 3.4, 4.6], "RPBE": [-1.9, 0.5, 2.1], "range": [3.6, 2.9, 2.5], "range_without_RPBE": [1.6, 1.3, 1.1]}}}, "in_rev-vdW-DF2": {"apart": {"CH3CH(CH2)NC(CH3)NCH(CH3)CH3*": "C to 1 Al and 1 Ni; N to 1 Al (×2)", "CH3CHCH2*": "C to 1 Ni (×2)", "CH3CH(CH3)NC(CH3)N*": "N to 1 Al and 2 Ni; N to 1 Al"}, "along_the_path": {"before": {"eV_against_the_top_on_the_structures_mesh": -0.62, "parting_C4–N10_Å": 1.51, "bonded": "C to 1 Al; N to 1 Al and 1 Ni (×2); C to 1 Ni"}, "top": {"eV_against_the_top_on_the_structures_mesh": 0.0, "parting_C4–N10_Å": 2.11, "bonded": "C to 1 Al; N to 1 Al and 1 Ni; N to 1 Al"}, "after": {"eV_against_the_top_on_the_structures_mesh": -0.84, "parting_C4–N10_Å": 3.65, "bonded": "N to 1 Al and 2 Ni; N to 1 Al"}}, "at_the_top": {"bonds_to_the_slab_Å": {"C1–Al(s)": [2.14], "N10–Al(s)": [1.94], "N10–Ni(s)": [1.97], "N16–Al(s)": [1.99]}, "own_bonds_Å": {"C1–C4": 1.42, "C4–C6": 1.49, "N10–C11": 1.37, "C11–C12": 1.51, "C11–N16": 1.34, "N16–C17": 1.49, "C17–C19": 1.53, "C17–C23": 1.53}, "bader_charge_e": -1.54, "bader_charges_e": {"C1": -0.47, "C4": 0.07, "C6": 0.02, "N10": -1.31, "C11": 0.93, "C12": 0.01, "N16": -1.33, "C17": 0.3, "C19": 0.01, "C23": 0.03}, "work_function_eV": {"clean": 4.87, "with_it": 3.91}, "d_band_centre_of_the_bonded_atoms_when_clean_eV": -1.54, "largest_move_of_a_slab_atom_Å": 0.22, "wavenumbers_cm-1": "329i 52 68 72 85 91 108 150 166 176 207 228 239 258 281 297 321 357 374 411 432 450 469 534 598 648 663 770 836 866 887 906 930 946 956 971 994 998 1030 1101 1118 1153 1155 1197 1269 1297 1330 1332 1342 1347 1362 1367 1405 1415 1425 1429 1434 1435 1441 1444 1454 1468 2796 2915 2931 2932 2943 2964 2968 2996 3001 3011 3018 3023 3040 3052 3058 3095", "structure_Å": "C1 0.00 0.00 2.21; H2 -1.01 -0.40 2.39; H3 0.78 -0.76 2.35; C4 0.23 1.26 2.82; H5 1.17 1.38 3.36; C6 -0.94 2.04 3.32; H7 -0.71 3.09 3.54; H8 -1.29 1.57 4.26; H9 -1.77 1.99 2.60; N10 0.96 2.59 1.35; C11 1.29 3.70 2.08; C12 2.32 3.54 3.17; H13 2.83 2.57 3.05; H14 3.07 4.33 3.12; H15 1.85 3.58 4.17; N16 0.65 4.86 1.87; C17 0.63 6.03 2.79; H18 0.27 6.85 2.12; C19 1.94 6.54 3.39; H20 2.77 6.51 2.66; H21 2.24 5.98 4.29; H22 1.80 7.59 3.68; C23 -0.45 5.84 3.85; H24 -0.17 5.05 4.57; H25 -0.59 6.77 4.41; H26 -1.41 5.56 3.39; Al(s) -0.23 0.10 0.08; Al(s) 2.19 1.79 0.08; Ni(s) -0.27 2.68 -0.19; Al(s) -0.24 5.15 0.12"}}, "notes": ["Whatever has over nine atoms other than H is in a wider cell than the rest. Each energy is taken against its own cell's clean slab."], "run_times": ["a search for a fragment's poses with the learned potential PET-MAD (138 atoms): 1,503 s on 16 vCPUs (AMD EPYC).", "a search for a step's saddles with the learned potential PET-MAD (138 atoms): 2,225 s on 16 vCPUs (AMD EPYC).", "rev-vdW-DF2 search for a saddle and its ends in our DFT code, with the learned potential PET-MAD choosing the steps (138 atoms): 1,682 s on 16 vCPUs (AMD EPYC).", "rev-vdW-DF2 relaxation of a slab in our DFT code (112 atoms): 39 s on 16 vCPUs (AMD EPYC).", "rev-vdW-DF2 single point on a slab in our DFT code, with a search for lower electronic states, 3 runs (112 to 138 atoms): 30 to 383 s each on 16 vCPUs (AMD EPYC).", "r²SCAN+rVV10 single point on a slab in our DFT code, with a search for lower electronic states, 2 runs (112 to 138 atoms): 181 to 323 s each on 16 vCPUs (AMD EPYC).", "optB88-vdW single point on a slab in our DFT code, with a search for lower electronic states, 2 runs (112 to 138 atoms): 49 to 107 s each on 16 vCPUs (AMD EPYC).", "RPBE single point on a slab in our DFT code, with a search for lower electronic states, 2 runs (112 to 138 atoms): 39 to 79 s each on 16 vCPUs (AMD EPYC).", "searches for saddles and their ends with a learned potential, and not DFT (138 atoms): 11 s on one shared H100.", "rev-vdW-DF2 force constants of an adsorbate by finite differences in our DFT code, 5 runs (138 atoms): 809 to 1,162 s each on 16 vCPUs (AMD EPYC)."]}